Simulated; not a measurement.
{"formula": "CaNiIrGe2", "space_group": "I-4m2", "property": "electric field gradients and quadrupole couplings", "method": {"name": "r²SCAN", "program": "our DFT code", "known_error": "These runs use our DFT code's usual PAW data, as the ground state did."}, "notes": ["The gradients are for atoms at rest. Vzz is the tensor's principal value of largest size. A coupling is the size of eQVzz/h, for the isotope's tabulated quadrupole moment Q (Stone, IAEA, INDC(NDS)-0833, 2021).", "Spin–orbit coupling is left out, which can move the gradients at and beside Ir. In our tests it moved some heavy elements' by next to nothing, and Bi's in Bi₂Se₃ by over half.", "The gradients are those of the magnetic state, whose order, uneven filling of the orbitals or slight distortion can give a site a gradient or an asymmetry that the structure's symmetry forbids. Where it makes a site's atoms differ, the largest is given. An NQR line leaves out the hyperfine field of that order, which would split it."], "caution": "Some of these results are doubtful; see the notes after them.", "structure": {"cell": {"a": 4.061, "c": 10.439}, "sites": [["Ca", "2a", 0, 0, 0], ["Ni", "2c", 0, 0.5, 0.25], ["Ir", "2d", 0, 0.5, 0.75], ["Ge", "4e", 0, 0, 0.3752]], "relaxed_in": "r²SCAN", "starting_structure": "a calculated one from the Open Quantum Materials Database"}, "values": {"sites": {"Ca": {"Vzz_1e21_V_per_m2": -1.43, "asymmetry": 0.0, "isotope": "43Ca", "quadrupole_coupling_size_MHz": 1.41, "highest_NQR_line_MHz": 0.302}, "Ni": {"Vzz_1e21_V_per_m2": -2.51, "asymmetry": 0.0, "isotope": "61Ni", "quadrupole_coupling_size_MHz": 9.83, "highest_NQR_line_MHz": 4.91}, "Ir": {"Vzz_1e21_V_per_m2": -7.68, "asymmetry": 0.0, "Vzz_axis": "along c", "isotope": "191Ir", "quadrupole_coupling_size_MHz": 152, "highest_NQR_line_MHz": 75.8}, "Ge": {"Vzz_1e21_V_per_m2": -5.73, "asymmetry": 0.65, "isotope": "73Ge", "quadrupole_coupling_size_MHz": 27.1, "highest_NQR_line_MHz": 4.36}}}, "ground_state": {"method": "r²SCAN", "program": "our DFT code", "energy_above_hull_meV_per_atom": 28, "magnetic_order": "ferromagnetic"}, "notes_on_the_results": {"notes": ["By Löwdin's projections in our DFT code, Ir's d orbitals hold 8.14 electrons, and dxy + dx²−y² − (dxz + dyz)/2 − dz² is −0.11, with z along the axis of Vzz. These counts move charge from anions to cations, so they compare only between sites with like neighbours, and to about 0.03 electron. A positive imbalance makes Vzz more positive, but uneven p orbitals, which aren't counted, often outweigh it.", "The gradient at Ir is less sure than the known error says.", "The gradient at Ni is less sure than the known error says. In our repeats of gradients over 0.3 × 10²¹ V/m² that passed our other checks, our DFT code's and VASP's sizes differed by over a quarter at 17 of 48 sites of Ni, against 4% of the sites of most other elements.", "At Ca, Ni and Ge, a coarser mesh of k-points may change the gradient by up to a quarter, or by 0.04 × 10²¹ V/m² where it is small.", "The remaining notes are on the crystal's structure and ground state.", "DFT often gives a metal weak moments that the real one lacks, so this one's may not be real."]}, "run_times": {"this_property": ["Our DFT code, r²SCAN single point with electric field gradients (5 atoms, 4,608 k-points, spin-polarised): 2.5 min on 4 vCPUs (Intel Xeon).", "Our DFT code, r²SCAN single point with electric field gradients on a coarser k-mesh as a check (5 atoms, 2,048 k-points, spin-polarised): 2.3 min on 4 vCPUs (Intel Xeon).", "Our DFT code, r²SCAN single point (5 atoms, 1,152 k-points, spin-polarised): 67 s on 4 vCPUs (AMD EPYC).", "Together these used 24 vCPU-minutes."]}}